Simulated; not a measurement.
{"formula": "Ag2HgGeTe4", "space_group": "I-4", "property": "lattice thermal conductivity", "of": {"temperature_K": 300}, "method": {"name": "the phonons' Boltzmann equation with three-phonon, four-phonon and isotope scattering, and wave-like tunnelling between branches, on forces from r²SCAN+rVV10", "program": "The DFT code, phono3py 4.13 and FourPhonon 1.3, with our own scripts for the force constants", "known_error": "In our test of r²SCAN near 300 K on 7 crystals with such strongly damped phonons, it was typically a factor of 1.4 from the measured value, and mostly too low."}, "notes": ["The crystal is taken as perfectly ordered, and any mixing of its elements on one kind of site, as in a solid solution, would usually lower the conductivity, and greatly if their masses differ widely.", "The conductivity is a mean over directions, for the perfect lattice as it is at 0 K, whether or not that survives to this temperature.", "The force constants were fitted to the forces in 178 randomly displaced supercells, without the long-range forces of Born charges, for which the crystal's gap in r²SCAN+rVV10 is too narrow.", "The strongest bonds set the cubic forces' share, which says little of a loosely held atom.", "The carriers' medians are weighted by the heat that each mode carries, and that of the free path needn't be the product of the other two. These medians follow whichever modes still carry the heat, so more scattering can raise them.", "Branches are counted from the lowest at each wavevector.", "The phonons' mesh has 1,210 wavevectors, and a listed mode's share of the heat is that of all its equivalent wavevectors together. The modes nearest Γ also stand for the longer waves that the mesh misses, so their shares, and those of the lowest frequencies, depend on the mesh. The four-phonon rates are sampled at random, so the lifetime and share of a mode that is scattered mostly that way can be far off.", "Tunnelling between branches is in the conductivity, and is left out of the shares of the heat and of the medians.", "The grains' walls are taken to scatter every phonon. The values by axis within one grain have the bulk crystal's tunnelling.", "An element's sites are numbered in the order in which the structure lists them.", "Wavevectors q are in the reciprocal axes of the conventional cell.", "The values leave out spin–orbit coupling.", "The remaining notes are on the crystal's structure and ground state.", "r²SCAN+rVV10 puts Cu's and Ag's filled d levels too high, so such a compound's gap is typically 0.6 to 1.1 eV too narrow, and can close.", "With spin–orbit coupling a gap in r²SCAN+rVV10 is usually too narrow, so it needn't be nearer the real one than the gap without."], "caution": "Some of these results are doubtful; see the notes after them.", "structure": {"cell": {"a": 6.38, "c": 12.457}, "sites": [["Ag", "2a", 0, 0, 0], ["Ag", "2c", 0, 0.5, 0.25], ["Hg", "2b", 0, 0, 0.5], ["Ge", "2d", 0, 0.5, 0.75], ["Te", "8g", 0.2333, 0.2568, 0.8696]], "relaxed_in": "r²SCAN+rVV10", "starting_structure": "a calculated one, made by putting other elements into a structure from the Materials Project or the Crystallography Open Database and relaxing it with the learned potential PET-OMat"}, "values": {"conductivity_W_per_m_K": 0.4, "conductivity_by_axis_W_per_m_K": {"a": 0.44, "b": 0.44, "c": 0.31}, "isotopically_pure_conductivity_W_per_m_K": 0.4, "conductivity_in_100_nm_grains_W_per_m_K": 0.35, "conductivity_by_axis_within_one_100_nm_grain_W_per_m_K": {"a": 0.39, "b": 0.39, "c": 0.28}, "frequency_below_which_heat_is_carried_in_100_nm_grains_cm-1": {"50%": 31, "90%": 81}, "percent_of_heat_by_the_lowest_three_branches_in_100_nm_grains": 39, "lattice_thermal_diffusivity_mm2_per_s": 0.31, "isochoric_heat_capacity_MJ_per_m3_K": 1.27, "heat_carriers": {"median_free_path_nm": 5.5, "median_speed_km_per_s": 1.3, "median_lifetime_ps": 3.4, "percent_of_heat_capacity_that_carries_half_the_heat": 1.3}, "frequency_below_which_heat_is_carried_cm-1": {"50%": 24, "90%": 79}, "percent_of_heat_by_frequency_cm-1": {"0 to 10": 16, "10 to 20": 25, "20 to 30": 15, "30 to 40": 6, "40 to 50": 5, "50 to 60": 5, "60 to 70": 12, "70 to 80": 7, "80 to 90": 5, "over 90": 5}, "percent_of_heat_by_branch": {"1": 21, "2": 20, "3": 5, "4": 3, "5": 8, "6": 6, "7 to 24": 37}, "modes_that_carry_the_most_heat": [{"branch": 2, "at": "q = (1/11, 0, 0)", "equivalent_wavevectors": 4, "frequency_cm-1": 8, "speed_km_per_s": 1.6, "lifetime_ps": 70, "percent_of_heat": 5.6}, {"branch": 1, "at": "q = (1/11, 0, 0)", "equivalent_wavevectors": 4, "frequency_cm-1": 7, "speed_km_per_s": 1.5, "lifetime_ps": 54, "percent_of_heat": 3.8}, {"branch": 5, "at": "q = (1/11, 0, 1/5)", "equivalent_wavevectors": 8, "frequency_cm-1": 22, "speed_km_per_s": 2.8, "lifetime_ps": 7.1, "percent_of_heat": 3.2}, {"branch": 1, "at": "q = (1/11, 0, 1/5)", "equivalent_wavevectors": 8, "frequency_cm-1": 7, "speed_km_per_s": 1.0, "lifetime_ps": 47, "percent_of_heat": 2.9}, {"branch": 1, "at": "q = (2/11, 0, 1/5)", "equivalent_wavevectors": 8, "frequency_cm-1": 13, "speed_km_per_s": 1.3, "lifetime_ps": 26, "percent_of_heat": 2.1}, {"branch": 1, "at": "q = (1/11, 1/11, 1/5)", "equivalent_wavevectors": 8, "frequency_cm-1": 10, "speed_km_per_s": 1.1, "lifetime_ps": 33, "percent_of_heat": 2.1}, {"branch": 2, "at": "q = (1/11, 1/11, 0)", "equivalent_wavevectors": 4, "frequency_cm-1": 11, "speed_km_per_s": 1.5, "lifetime_ps": 30, "percent_of_heat": 2.0}, {"branch": 2, "at": "q = (1/11, 0, 1/5)", "equivalent_wavevectors": 8, "frequency_cm-1": 11, "speed_km_per_s": 1.4, "lifetime_ps": 16, "percent_of_heat": 1.8}], "heat_capacity_weighted_anharmonic_linewidth_percent_of_frequency": 7.4, "cubic_forces_at_classical_thermal_displacements_percent_of_harmonic": 25, "four_phonon_percent_of_heat_carrying_phonons_scattering": 32, "tunnelling_percent_of_conductivity": 25}, "ground_state": {"method": "r²SCAN+rVV10", "program": "dft", "energy_above_hull_meV_per_atom": 7, "magnetic_order": "none"}, "notes_on_the_results": {"notes": ["The conductivity would be 59% higher without four-phonon scattering, and 1% lower in the relaxation-time approximation.", "Our own correction for the longest sound waves, which phono3py's mesh samples poorly, gives 9% of the conductivity.", "Tunnelling isn't calculated again for the mean values without four-phonon scattering, with one isotope of each element and in grains, but is held at 0.10 W/(m K).", "By the fitted force constants, the lowest optical mode at Γ is 15 cm⁻¹, moving the atoms mostly perpendicular to c, with 39% of its kinetic energy on Ag (28% on Ag2 and 11% on Ag1), 36% on Te and 23% on Hg; and the lowest mode of the waves that double the cell, at the zone-boundary point q = (0, 0, 1), is 16 cm⁻¹, moving the atoms mostly perpendicular to c, with 39% of its kinetic energy on Hg, 34% on Te and 27% on Ag (21% on Ag2). Under 40 cm⁻¹ the fit can be off by tens of cm⁻¹, and can hide a weak instability.", "At 300 K its phonons are strongly damped. Heat then also shifts their frequencies, which is left out, and can change the value by a third or more.", "A separate calculation of its harmonic spectrum, by frozen waves, found no imaginary mode at its own wavevectors."]}, "run_times": {"this_property": ["Drawing of randomly displaced supercells: 1 s on 4 vCPUs (AMD EPYC).", "r²SCAN+rVV10 single point, 182 runs: from 12 s (24 atoms, 16 k-points) to 75 s (40 atoms, 32 k-points) on 16 vCPUs (AMD EPYC), summing to 87 min.", "phono3py and FourPhonon, phonon Boltzmann transport with three-phonon scattering and randomly sampled four-phonon processes, after a fit of force constants to given forces (8 atoms, 1,210 three-phonon q-points): 2.7 min on 16 vCPUs (AMD EPYC).", "Together these used 24 vCPU-hours."]}}